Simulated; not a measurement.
{"formula": "Ba2Cu2Zn15", "space_group": "R-3m", "property": "relaxed structure and formation energy", "method": {"name": "r²SCAN", "program": "dft", "known_error": "On alloys and other crystals with few anions or none in our tests, it missed measured formation enthalpies by 0.05 eV per atom and volumes by 1.5% on average. Its competing phases and elements may have used any of our builds. Put on one zero, their energies agreed within 0.13 meV per atom in nine of ten, but about one magnetic run in fifty ended in another state."}, "notes": ["A learned potential took the relaxation's first steps, and DFT finished it. No distortion of lower symmetry was looked for, except any that an order of spins or orbitals brings, so the crystal may be unstable against one.", "The hull is built from a list of measured and predicted phases of these elements, in the same method. Most of those were relaxed by a learned potential and then loosely by DFT, which in a few left the potential's cell as it was.", "In our tests the cohesive energies of 22 transition metals missed by 0.4 eV per atom on average, and a compound carries its elements' errors in proportion.", "The states at the Fermi level are averaged over about 0.1 eV.", "A label such as Zn1 counts that element's sites, in the structure's order.", "The formation energy is relative to bcc Ba, fcc Cu and hcp Zn.", "Our list of phases has no other structure of this formula, so none was compared."], "values": {"formation_energy_eV_per_atom": -0.131, "energy_above_hull_meV_per_atom": 89, "cohesive_energy_eV_per_atom": 1.92, "band_gap_eV": 0.0, "states_at_fermi_level_per_eV_per_atom": 0.39, "unenhanced_sommerfeld_coefficient_mJ_per_K2_per_mol_of_atoms": 0.92, "density_g_per_cm3": 7.03, "volume_Å3_per_atom": 17.2, "magnetic_order": "none", "dimensions_of_bonding": 3, "is_polar": false, "nearest_neighbours_Å": {"Zn–Zn": 2.53, "Cu–Cu": 2.6, "Ba–Cu": 3.31}, "neighbours": {"Ba": "1 Cu at 3.31 Å and 18 Zn at 3.36 to 3.56 Å", "Cu": "1 Cu at 2.60 Å, 12 Zn (3 at 2.76, 3 at 2.81 and 6 at 2.85 Å) and 1 Ba at 3.31 Å", "Zn1": "8 Zn at 2.61 Å, 2 Cu at 2.81 Å and 2 Ba at 3.56 Å [icosahedron]", "Zn2": "8 Zn at 2.53 to 2.96 Å, 2 Cu at 2.85 Å and 2 Ba at 3.36 Å [distorted icosahedron]", "Zn3": "8 Zn at 2.61 to 2.96 Å, 1 Cu at 2.76 Å and 3 Ba (1 at 3.39, 1 at 3.42 and 1 at 3.52 Å) [distorted icosahedron]"}, "lowest_mixture_of_other_formulas": [{"formula": "BaCu4Zn9", "space_group": "I4/mcm", "share_of_atoms": 0.368, "formation_energy_eV_per_atom": -0.185, "structure_is_from": "Alexandria"}, {"formula": "BaZn5", "space_group": "Cmcm", "share_of_atoms": 0.355, "formation_energy_eV_per_atom": -0.26, "structure_is_from": "the Materials Project"}, {"formula": "BaZn13", "space_group": "Fm-3c", "share_of_atoms": 0.276, "formation_energy_eV_per_atom": -0.216, "structure_is_from": "the Materials Project"}], "energy_above_that_mixture_meV_per_atom": 89}, "structure": {"cell": {"a": 9.189, "c": 13.404}, "sites": [["Ba", "6c", 0, 0, 0.3437], ["Cu", "6c", 0, 0, 0.0971], ["Zn", "9d", 0.5, 0, 0.5], ["Zn", "18f", 0.2757, 0, 0], ["Zn", "18h", 0.1607, 0.8393, 0.1747]], "relaxed_in": "r²SCAN", "before_relaxation": {"source": "a calculated one from the Alexandria database", "space_group": "R-3m", "cell": {"a": 9.295, "c": 13.723}, "sites": [["Ba", "6c", 0, 0, 0.3416], ["Cu", "6c", 0, 0, 0.0957], ["Zn", "9d", 0.5, 0, 0.5], ["Zn", "18f", 0.2762, 0, 0], ["Zn", "18h", 0.1621, 0.8379, 0.1754]]}}, "notes_on_the_results": {"notes": ["No lower state came from starting with parallel spins."]}, "run_times": {"relaxation_and_ground_state": ["The learned potential PET-MAD, first guess at the structure, which DFT may not use (19 atoms): 9 s on 4 vCPUs (Intel Xeon).", "r²SCAN single point, 2 runs (19 atoms): 22 s (108 k-points, light settings) and 28 s (32 k-points, spin-polarised) on 4 vCPUs (Intel Xeon).", "r²SCAN single point, 3 runs (19 atoms): from 9 s (108 k-points, spin-polarised, light settings) to 21 s (7×7×7 k-mesh) on 16 vCPUs (Intel Xeon), summing to 42 s.", "r²SCAN relaxation (19 atoms, 112 k-points, 4 steps): 9 s on 16 vCPUs (Intel Xeon).", "r²SCAN single point with band energies (19 atoms, 175 k-points, bands at 100 k-points): 26 s on 16 vCPUs (Intel Xeon).", "Together these used 24 vCPU-minutes."]}}